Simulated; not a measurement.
{"formula": "Sr6SeS5", "space_group": "C2/m", "property": "quasiparticle band gap", "method": {"name": "G₀W₀ from r²SCAN, without phonons or spin–orbit coupling, but for the values that name the coupling", "program": "dft", "known_error": "In our tests on 44 semiconductors without heavy atoms, none an oxide, G₀W₀ from r²SCAN missed the measured band gap by 0.15 eV on average, and was more often too wide."}, "notes": ["For the gap with spin–orbit coupling, each band edge is moved as the coupling moves it in r²SCAN.", "Excitons absorb light below this gap: by some tens of meV in a covalent semiconductor, by up to several tenths of an eV in an oxide, and by 1 to 4 eV where molecular ions or separate groups, such as NO₂⁻ or VO₄³⁻, hold them.", "The DFT code gives the quasiparticle levels, and our own scripts extrapolate them in plane waves and k-points and interpolate them onto a denser mesh of k-points.", "Coordinates of k are in the reciprocal axes of the conventional cell."], "values": {"band_gap_eV": 4.3, "gap_type": "indirect", "valence_top_at": "Γ", "conduction_bottom_at": "zone-boundary point k = (0.5, 0.5, −0.5)", "least_direct_gap_eV": 4.74, "least_direct_gap_at": "zone-boundary point k = (0, 1, 0)", "numerical_error_eV": 0.06, "quasiparticle_weight_at_valence_top": 0.78, "quasiparticle_weight_at_conduction_bottom": 0.83, "gap_between_the_same_states_in_r²SCAN_eV": 2.83, "gap_between_the_same_states_with_bare_exchange_eV": 9.4, "band_gap_with_spin_orbit_eV": 4.24, "least_direct_gap_with_spin_orbit_eV": 4.71}, "structure": {"cell": {"a": 7.416, "b": 12.844, "c": 7.414, "beta": 109.48}, "sites": [["Sr", "4i", 0.2543, 0, 0.7466], ["Sr", "8j", 0.2464, 0.3306, 0.7477], ["Se", "2a", 0, 0, 0], ["S", "2d", 0, 0.5, 0.5], ["S", "4g", 0, 0.3333, 0], ["S", "4h", 0, 0.1659, 0.5]], "relaxed_in": "r²SCAN+rVV10", "starting_structure": "a calculated one from the Alexandria database"}, "ground_state": {"method": "r²SCAN+rVV10", "program": "dft", "energy_above_hull_meV_per_atom": 4, "band_gap_eV": 2.78, "magnetic_order": "none"}, "notes_on_the_results": {"notes": ["G₀W₀ starts from r²SCAN without rVV10, whose gap on this structure is 2.83 eV.", "On 24 k-points, with the screening and the empty bands cut off at 100 eV, G₀W₀'s gap is an unconverged 4.01 eV. Extrapolating the mesh, from 8 and 24 points, changes that by +0.01 eV. Extrapolating the basis, by runs with harder PAW files and cutoffs of up to 260 eV on a coarser mesh, and by a remainder that is fitted to higher cutoffs in small cells, changes it by +0.28 eV. The numerical error is about ±0.06 eV, mostly from the basis."]}, "run_times": {"this_property": ["G₀W₀@r²SCAN quasiparticle energies with their ground state, 3 runs (12 atoms): from 26 s (4 k-points, 866 bands, 105 eV screening cutoff) to 64 s (2×2×2 k-mesh, 809 bands, 100 eV screening cutoff) on 4 vCPUs (Intel Xeon), summing to 2.0 min.", "G₀W₀@r²SCAN quasiparticle energies with their ground state, 2 runs (12 atoms): 30 s (4 k-points, 1,655 bands, 165 eV screening cutoff) and 47 s (24 k-points, 809 bands, 100 eV screening cutoff) on 16 vCPUs (Intel Xeon).", "G₀W₀@r²SCAN quasiparticle energies with their ground state (12 atoms, 4 k-points, 3,222 bands, 260 eV screening cutoff): 62 s on 60 vCPUs (Intel Xeon).", "r²SCAN+rVV10 single point with band energies, 2 runs (12 atoms, 3×3×3 k-mesh): 11 s (bands at 1 k-point) and 13 s (bands at 6 k-points) on 4 vCPUs (Intel Xeon).", "r²SCAN single point, 2 runs (12 atoms): 9 s (3×3×3 k-mesh) and 21 s (5×5×5 k-mesh) on 4 vCPUs (AMD EPYC).", "r²SCAN single point with band energies (12 atoms, 3×3×3 k-mesh, bands at 77 k-points): 9 s on 16 vCPUs (AMD EPYC).", "r²SCAN single point with band energies, 2 runs (12 atoms, 3×3×3 k-mesh): 11 s (bands at 17 k-points) and 13 s (bands at 18 k-points) on 4 vCPUs (AMD EPYC).", "r²SCAN+SOC single point with band energies (12 atoms, 3×3×3 k-mesh, with a search for the band edges over many further k-points): 20 s on 16 vCPUs (Intel Xeon).", "r²SCAN single point with band energies (12 atoms, 3×3×3 k-mesh, bands at 1 k-point): 10 s on 4 vCPUs (Intel Xeon).", "Together these used 1.7 vCPU-hours."]}}